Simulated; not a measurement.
{"formula": "HfCoZn3", "space_group": "P2_1/m", "property": "plasma frequency and Fermi velocity", "method": {"name": "r²SCAN", "program": "The DFT code and BoltzTraP2 26.3.1", "known_error": "In our tests on 28 metals, its plasma frequencies missed the measured ones by 13% in the median and were mostly too high, most of all in the magnets Fe and FeSn, at 1.7 and 2.6 times the measured."}, "notes": ["BoltzTraP2 interpolated the bands from 1068 irreducible k-points. The sums over the Fermi surface are at 300 K, without spin–orbit coupling. The plasma frequency is Drude's, unscreened. All electrons are taken to have one mean free path λ, which isn't calculated. Correlations that make electrons heavier are left out.", "The remaining notes are on the crystal's structure and ground state.", "r²SCAN puts the magnetic metals Cr, Fe and Co too low in energy beside many of their compounds, so one that has been made can seem unstable, most of all where that element is among its competing phases."], "values": {"plasma_frequency_eV": 3.4, "rms_fermi_velocity_1e5_m_per_s": 4.29, "resistivity_times_mean_free_path_1e-16_ohm_m2": 20.1, "lowest_plasma_frequency_eV": 2.94, "highest_plasma_frequency_eV": 3.69, "resistivity_times_mean_free_path_along_best_axis_1e-16_ohm_m2": 16.7, "resistivity_times_mean_free_path_along_worst_axis_1e-16_ohm_m2": 26.2}, "structure": {"cell": {"a": 4.76, "b": 4.975, "c": 6.614, "beta": 109.67}, "sites": [["Hf", "2e", 0.0976, 0.25, 0.3896], ["Co", "2e", 0.6709, 0.25, 0.5314], ["Zn", "2e", 0.0418, 0.25, 0.8964], ["Zn", "4f", 0.4883, 0.5017, 0.1916]], "relaxed_in": "r²SCAN", "starting_structure": "a calculated one from the Alexandria database"}, "ground_state": {"method": "r²SCAN", "program": "dft", "energy_above_hull_meV_per_atom": 40, "magnetic_order": "none"}, "notes_on_the_results": {"notes": ["The plasma frequency is 3.69 eV along b, 3.52 at 3° from c and 2.94 at 3° from the normal to the bc plane, with a root mean square of 3.40. On their own k-mesh, these sums have 0.35 states per eV and atom at the Fermi level.", "The resistivity times λ is 16.7 × 10⁻¹⁶ Ω m² along b, 19.6 at 3° from c and 26.2 at 3° from the normal to the bc plane, with a harmonic mean of 20.1."]}, "run_times": {"this_property": ["r²SCAN single point with band energies, 5 runs (10 atoms, 280 k-points): from 14 s (bands at 150 k-points) to 27 s (bands at 1,068 k-points) on 16 vCPUs (AMD EPYC), summing to 94 s.", "BoltzTraP2, band interpolation and Boltzmann transport, 3 runs (10 atoms, 5 bands): from 4 s (150 irreducible k-points) to 7 s (1,068 irreducible k-points) on 4 vCPUs (AMD EPYC), summing to 15 s.", "Together these used 26 vCPU-minutes."]}}